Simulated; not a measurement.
{"formula": "BaGa2Te2S2", "space_group": "Cccm", "property": "band gap", "method": {"name": "HSE06, without phonons or spin–orbit coupling, but for the values that name the coupling", "program": "dft", "known_error": "In our tests on 150 semiconductors to which it gave 1 to 4 eV, HSE06 missed the measured gap by 0.3 eV on average, and was up to about 1 eV too narrow in ionic ones."}, "notes": ["The change that spin–orbit coupling makes to the gap is from HSE06 made self-consistent with it.", "In our tests on 16 gaps under 4 eV, HSE06 with the coupling was 0.2 eV narrower than measured on average, and it can be 1 eV narrower in an ionic crystal.", "Coordinates of k are in the reciprocal axes of the conventional cell."], "values": {"band_gap_eV": 2.15, "gap_type": "indirect", "valence_top_at": "Γ", "conduction_bottom_at": "zone-boundary point k = (0, 1, 0)", "least_direct_gap_eV": 2.23, "least_direct_gap_at": "zone-boundary point k = (0, 1, 0)", "band_gap_with_spin_orbit_eV": 2.08, "least_direct_gap_with_spin_orbit_eV": 2.2}, "structure": {"cell": {"a": 6.458, "b": 11.699, "c": 11.446}, "sites": [["Ba", "4a", 0, 0, 0.25], ["Ga", "8l", 0.0193, 0.2616, 0], ["Te", "8k", 0.25, 0.25, 0.3288], ["S", "8l", 0.2288, 0.1003, 0]], "relaxed_in": "r²SCAN+rVV10", "starting_structure": "a calculated one, made by putting other elements into a structure from the Materials Project or the Crystallography Open Database and relaxing it with the learned potential PET-OMat"}, "ground_state": {"method": "r²SCAN+rVV10", "program": "dft", "energy_above_hull_meV_per_atom": 49, "band_gap_eV": 1.59, "band_gap_with_spin_orbit_eV": 1.53, "magnetic_order": "none"}, "run_times": {"this_property": ["HSE06 single point with band energies (14 atoms, 24 k-points, bands at 5 k-points): 29 s on 16 vCPUs (AMD EPYC).", "HSE06 single point (14 atoms, 12 k-points): 14 s on 16 vCPUs (AMD EPYC).", "HSE06+SOC single point (14 atoms, 12 k-points): 86 s on 16 vCPUs (AMD EPYC).", "Together these used 34 vCPU-minutes."]}}